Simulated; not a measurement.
{"formula": "W2Mn5AlB2", "space_group": "P4/mbm", "property": "a calculation that gave no result", "of": {"calculation": "magnetocrystalline anisotropy", "settings": {"functional": "r2SCAN", "self-consistent": false}}, "method": {"name": "magnetocrystalline anisotropy, for the crystal as relaxed in r²SCAN", "program": "dft"}, "notes": ["The remaining notes are on the crystal's structure and ground state.", "r²SCAN can give a metal moments that are too large, or that the real one lacks, and can choose the wrong order."], "structure": {"cell": {"a": 8.458, "c": 3.142}, "sites": [["W", "4g", 0.1743, 0.6743, 0], ["Mn", "2c", 0, 0.5, 0.5], ["Mn", "8j", 0.0686, 0.2187, 0.5], ["Al", "2a", 0, 0, 0], ["B", "4g", 0.3794, 0.8794, 0]], "relaxed_in": "r²SCAN", "starting_structure": "a calculated one from the Alexandria database"}, "ground_state": {"method": "r²SCAN", "program": "dft", "energy_above_hull_meV_per_atom": 133, "magnetic_order": "ferrimagnetic"}, "notes_on_the_results": {"notes": ["The anisotropy is not settled, since the spins' response to spin–orbit coupling comes out unstable. An unstable response may be the method's fault, or the calculated collinear order may be no minimum."]}, "run_times": {"this_calculation": ["r²SCAN single point with force-theorem magnetic anisotropy, stopped by an error, 3 runs (20 atoms, 216 k-points, spin-polarised): 2.0 to 4.2 min each on 16 vCPUs (Intel Xeon), summing to 8.3 min."]}}